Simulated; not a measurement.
{"formula": "Ga2SeS2", "space_group": "Cc", "property": "orbital make-up of the electronic states", "method": {"name": "r²SCAN, with Löwdin's projections of the states", "program": "our DFT code", "known_error": "In our tests on 61 crystals, our DFT code and VASP agreed within 0.05 eV on a centre and 1 point on a share nine times in ten, but another choice of orbitals often changes a share by 10 to 60% of itself, and typically moves a centre by 0.1 eV, or by 0.3 for an early metal's d and 0.7 for a metal's p."}, "notes": ["Our DFT code projects the states on free atoms' orbitals, made orthogonal by Löwdin's method, and our own script averages over energy, so counts and shares are approximate.", "A shell's centre is the mean energy of the middle 80% of its filled states, over all its element's atoms, and its marks are the means around their 10% and 90% points. Its count includes its share of the bonds, so a formally empty shell has one too.", "Energies are from the valence-band top, and states are counted down to −17 eV. A shell may have gaps between its marks, so its centre is a mean and needn't be a level. Weight in a distant band can pull a mark far out, and the centre too.", "The shares of the highest filled and the lowest empty state are means over any states that are degenerate with them. Those within 0.3 eV can differ, since a flatter band nearby can outweigh that state.", "The rest of the states lies in shells that aren't named, such as most elements' outer s, or in no orbital, as between the atoms.", "These states are calculated without spin–orbit coupling, which would split Se 4p.", "The remaining notes are on the crystal's structure and ground state.", "The gap in r²SCAN is typically 20 to 30% too narrow, by our tests."], "values": {"filled_shells": {"Ga 4s": {"electrons_per_atom": 1.0, "centre_eV": -7.48, "lower_mark_eV": -13.6, "upper_mark_eV": -4.3}, "Ga 4p": {"electrons_per_atom": 1.7, "centre_eV": null, "lower_mark_eV": null, "upper_mark_eV": -1.9}, "Se 4p": {"electrons_per_atom": 4.4, "centre_eV": -2.78, "lower_mark_eV": -6.0, "upper_mark_eV": -1.0}, "S 3p": {"electrons_per_atom": 4.6, "centre_eV": -2.58, "lower_mark_eV": -5.9, "upper_mark_eV": -0.6}}, "shares_within_0.3_eV_of_the_valence_band_top_percent": {"S 3p": 84, "Se 4p": 11, "Ga 4p": 2, "the rest": 2}, "shares_within_0.3_eV_of_the_conduction_band_bottom_percent": {"Ga 4s": 46, "S 3p": 18, "Se 4p": 10, "Ga 4p": 7, "the rest": 20}, "shares_of_the_highest_filled_state_percent": {"S 3p": 84, "Se 4p": 13, "Ga 4p": 2, "the rest": 2}, "shares_of_the_lowest_empty_state_percent": {"Ga 4s": 49, "S 3p": 15, "Se 4p": 9, "Ga 4p": 5, "the rest": 21}}, "structure": {"cell": {"a": 11.507, "b": 6.464, "c": 7.209, "beta": 120.71}, "sites": [["Ga", "4a", 0, 0.0683, 0], ["Ga", "4a", 0.1542, 0.4038, 0.4856], ["Se", "4a", 0.3587, 0.3903, 0.1086], ["S", "4a", 0.0302, 0.4137, 0.1095], ["S", "4a", 0.1968, 0.0879, 0.6202]], "relaxed_in": "r²SCAN", "starting_structure": "a calculated one from the Open Quantum Materials Database"}, "ground_state": {"method": "r²SCAN", "program": "our DFT code", "energy_above_hull_meV_per_atom": 10, "magnetic_order": "none"}, "notes_on_the_results": {"notes": ["Part of Ga 4p lies far down, among the s bands, which pull its lower mark down to −13.2 eV, and can pull its centre too, which comes out at −5.95 eV, so neither is given as a value.", "The remaining notes are on the crystal's structure and ground state.", "The crystal lies 10 meV per atom above another structure of this formula, one built by analogy with a form of Ga₂TeS₂, in space group I4_1md."]}, "run_times": {"this_property": ["Our DFT code, r²SCAN single point with density of states (10 atoms, 100 k-points, 1,089-point k-mesh for the density of states): 45 s on 16 vCPUs (AMD EPYC)."]}}